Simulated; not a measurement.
{"formula": "Sr2MgZn3Sn4", "space_group": "P-4m2", "property": "Mössbauer parameters", "of": {"nucleus": "119Sn"}, "method": {"name": "r²SCAN", "program": "dft", "known_error": "In our tests its isomer shifts missed 27 measured ones by 0.12 mm/s on average, and its splittings were typically a quarter off, and too large for tin(II)."}, "notes": ["The parameters are for atoms at rest. Velocities are for the γ ray of 23.87 keV. The splitting has the sign of eQVzz, for the excited level's tabulated quadrupole moment Q of −132 mb (Stone, IAEA, INDC(NDS)-0833, 2021). A site's number counts its element's sites in the structure's order.", "The isomer shift is against CaSnO₃ or SnO₂, from the density at the nucleus by a straight line that is fitted to the measured shifts of 27 sites. How well it ranks similar crystals hasn't been tested.", "Spin–orbit coupling is left out, which can move the gradients at and beside Sn. In our tests it moved some heavy elements' by next to nothing, and Bi's in Bi₂Se₃ by over half."], "values": {"sites": {"Sn1": {"isomer_shift_mm_per_s": 2.26, "quadrupole_splitting_mm_per_s": 1.47, "Vzz_1e21_V_per_m2": -17.8, "asymmetry": 0, "Vzz_axis": "along c"}, "Sn2": {"isomer_shift_mm_per_s": 2.27, "quadrupole_splitting_mm_per_s": 1.58, "Vzz_1e21_V_per_m2": -19.1, "asymmetry": 0, "Vzz_axis": "along c"}, "Sn3": {"isomer_shift_mm_per_s": 1.78, "quadrupole_splitting_mm_per_s": 0.82, "Vzz_1e21_V_per_m2": -9.58, "asymmetry": 0.4, "Vzz_axis": "at right angles to c"}}, "mean_isomer_shift_mm_per_s": 2.02}, "structure": {"cell": {"a": 4.658, "c": 11.586}, "sites": [["Sr", "2g", 0, 0.5, 0.255], ["Mg", "1a", 0, 0, 0], ["Zn", "1b", 0.5, 0.5, 0], ["Zn", "2g", 0, 0.5, 0.6339], ["Sn", "1c", 0.5, 0.5, 0.5], ["Sn", "1d", 0, 0, 0.5], ["Sn", "2g", 0, 0.5, 0.8597]], "relaxed_in": "r²SCAN", "starting_structure": "a calculated one from the Alexandria database"}, "ground_state": {"method": "r²SCAN", "program": "dft", "energy_above_hull_meV_per_atom": 7, "magnetic_order": "none"}, "notes_on_the_results": {"notes": ["By Löwdin's projections, Sn1's valence shell holds 1.58 s and 3.13 p electrons, of which the p orbital along the axis of Vzz holds 1.25 electrons, and the two across it 0.94 each on average; Sn2's valence shell holds 1.59 s and 3.12 p electrons, of which the p orbital along the axis of Vzz holds 1.26 electrons, and the two across it 0.93 each on average; Sn3's valence shell holds 1.52 s and 3.89 p electrons, of which the p orbital along the axis of Vzz holds 1.35 electrons, and the two across it 1.27 each on average. These counts move charge from anions to cations, so they compare only between sites with like neighbours, and to about 0.03 electron. In our tests such counts followed large changes of a gradient, but not always those of about 10%. In a few test crystals an s electron was worth about +3.6 mm/s of shift, and a p electron −0.4."]}, "run_times": {"this_property": ["r²SCAN single point with electric field gradients, 2 runs (10 atoms): 17 s (768 k-points) and 26 s (1,568 k-points) on 16 vCPUs (AMD EPYC).", "r²SCAN single point (10 atoms, 384 k-points): 44 s on 4 vCPUs (AMD EPYC).", "Together these used 14 vCPU-minutes."]}}